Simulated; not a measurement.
{"title": "Infrared bands before and after a step. First ligand exchange, on β-Si₃N₄(0001) with 6.0 NH₂ and 6.0 NH per nm²: SiHCl₃ binds at N–H and loses Cl as HCl", "sort": "first ligand exchange", "process": "Steps of this sort occur in a precursor's half-cycle of atomic layer deposition. These molecules and this surface are one of many combinations that were calculated for comparison, and need not be a working process.", "equation": "N–H* + SiHCl₃ → N–SiHCl₂* + HCl", "notation": "A star marks what is bound to the surface.", "surface": "β-Si₃N₄(0001) with 6.0 NH₂ and 6.0 NH per nm²", "molecules": ["SiHCl₃, trichlorosilane (TCS)", "HCl, hydrogen chloride"], "series": [{"series": "on several surfaces: SiHCl₃ binds at X–H and loses Cl as HCl", "what_changes": "the surface", "here": "β-Si₃N₄(0001) with 6.0 NH₂ and 6.0 NH per nm²"}, {"series": "on β-Si₃N₄(0001) with 6.0 NH₂ and 6.0 NH per nm²: SiHL₃ binds at N–H and loses L as HL", "what_changes": "the ligand L", "here": "Cl"}, {"series": "on β-Si₃N₄(0001) with 6.0 NH₂ and 6.0 NH per nm²: a precursor of Si binds at N–H and loses Cl as HCl", "what_changes": "the rest of the precursor", "here": "SiHCl₃"}, {"series": "on β-Si₃N₄(0001) with 6.0 NH₂ and 6.0 NH per nm²: SiHCl₃ binds at N–H and loses L as HL", "what_changes": "which ligand L reacts", "here": "Cl"}, {"series": "on β-Si₃N₄(0001) with 6.0 NH₂ and 6.0 NH per nm²: SiHCl₃ loses one Cl after another, the first as it arrives from the gas", "what_changes": "the number of ligands already lost", "here": 0}], "method": {"structures": "The slab was cut from the bulk crystal, with five atomic planes. Its lowest layers are held at the bulk's places, and their cut bonds are capped with H. Its top was annealed with the learned potential PET-MAD-S 1.6, and r²SCAN+rVV10 then chose among several forms. The cell has r²SCAN+rVV10's own lattice constants. The crystal's own narrow channels run straight through the slab, to its held back. A learned potential (or in a few steps a rule) proposed the step's product, and r²SCAN+rVV10 in our DFT code relaxed it and the surface before the step. Lower forms may exist. The periodic cell is 13.16 by 13.16 Å at 120°, with about 10 Å of vacuum along z. For this record each method relaxed all but the 60 held atoms again, in that same cell, by our quasi-Newton optimiser on VASP's forces, to 0.015 eV/Å unless a doubt says otherwise.", "dft": "Plane-wave PAW DFT in VASP 6.6.1, with a cutoff of 520 eV, the Γ point alone, Gaussian smearing of 0.01 eV, a dipole correction, and no spin unless a note says so. A value is r²SCAN+rVV10's unless it names another method.", "vibrations": "Each method's force constants are from central differences of its forces, at ±0.03 Å, or ±0.015 Å for an H on C, N, O, F or another H. Only the atoms whose positions are listed move: the added and the reacting groups, some other groups whose bond to H the step stretches, shortens or turns, and some of the atoms that hold them. The others are held in place, and atoms that a translation of the slab relates share their constants.", "bands": "A band gathers nearby modes with one assignment, and gives their summed intensity and their mean wavenumber, weighted by the intensities of r²SCAN+rVV10's modes. Another method's modes, and those with every moving H replaced by D, are matched by overlap, and left out where that is poor. Modes under 300 cm⁻¹ aren't given, nor the slab's own, nor most that are dark because like groups move out of phase. A band's coupling is the kinetic energy that the held neighbours would have as free masses, as a share of its own. It's stated from 4%, where the band is less sure, and the band is left out from 8%, or from 30% for a ligand's own motion. Some that are given still lie among the slab's own phonons, and would mix with them.", "assignments": "Our code makes the assignments, by each bond's share of the potential energy and the bends' kinetic energies. Shares are rough for bends, and for bonds in a ring or a bridge, so a name with a share under half is unsure too. “On” lists a group's bonded neighbours, and a dash says nothing of a bond's order. Symmetric and antisymmetric compare a bridge's bonds to like atoms, and otherwise the like bonds of the atom that is named first. A skeletal bend changes the directions of the named atom's bonds to heavy atoms. Its share is scaled down above 1100 cm⁻¹, where such motion is mostly recoil. A group is called hydrogen-bonded if its H points towards a C, N, O or F within 2.2 Å, and weakly so within 2.6 Å. Those limits are 2.3 and 2.9 Å for a heavier chalcogen or halogen, and 1.8 and 2.05 Å for a hydride. A force constant is the Cartesian one between the bond's two atoms, along the bond, and not a valence one.", "intensities": "An intensity is the usual double-harmonic one, per mole of cells, for only the named directions of the field. The normal one is from the slope of the whole cell's dipole, so it includes the slab's screening, and is that for a field in the vacuum. That slope is found from the forces in fields of ±0.1 V/Å in PBEsol, and otherwise from the displacements. The in-plane one sums both directions, from PBEsol's Born charges by perturbation theory, with no dipole correction. These are rough on so few k-points, and what their sum misses zero by is taken off the slab's own heavy atoms. ", "anharmonicity": "“With anharmonicity” is an estimate for stretches of H, which takes each bond as a Morse oscillator whose exponent is from DFT's forces at ±0.06 Å, with one exponent for all of a carbon's H. It's rough for hydrogen-bonded groups."}, "known_errors": ["Against 27 measured bands of groups on oxides and nitrides, mostly as powders or films, r²SCAN+rVV10's wavenumbers (with anharmonicity for stretches of H, and otherwise harmonic) are a median 1.5% off, or 27 cm⁻¹, with 11 too high. 25 are within 6%, and the worst is 9% off. Of 24 differences of 20 cm⁻¹ or more between like bands, 19 have the right sign, and their median error is 60%. 2 more measured bands couldn't be matched with a calculated one. 1 hadn't finished, and couldn't turn the verdict. That missed our marks, which were a median of 2.5%, nine in ten within 6%, four signs in five, and differences to 50%.", "Intensities weren't checked on surfaces. In 21 measured bands of 8 small gases, r²SCAN+rVV10's are a median 18% off, and lie between 0.7 and 1.6 times the measured ones, which are themselves unsure by 10 to 20%.", "The former's intensities of over 10 km/mol changed by a median of under 1% (at most 87%).", "The former's intensities of over 10 km/mol changed by a median 3% (at most 25%).", "Wavenumbers are unscaled, and are for this one structure at rest, with its periodic images moving in phase. Overtones, Fermi resonances, line widths, temperature, other conformers and sites, and coupling to groups that are held are all left out."], "before_the_step": {"moving_atoms": "SiN₃H₄", "modes_given": "8 of 24", "bands": [{"assignment": "antisymmetric N–H stretch of weakly hydrogen-bonded NH₂ on Si", "at": "N134", "modes": 1, "harmonic_per_cm": {"r²SCAN+rVV10": 3601, "rev-vdW-DF2": 3492, "PBEsol": 3509}, "with_anharmonicity_per_cm": 3442, "harmonic_with_D_per_cm": 2654, "bond_Å": {"r²SCAN+rVV10": 1.011, "rev-vdW-DF2": 1.021, "PBEsol": 1.023}, "force_constant_eV_per_Å2": 41.9, "hydrogen_bond": "2.24 Å from H to N"}, {"assignment": "symmetric N–H stretch of weakly hydrogen-bonded NH₂ on Si", "at": "N134", "modes": 1, "harmonic_per_cm": {"r²SCAN+rVV10": 3499, "rev-vdW-DF2": 3392, "PBEsol": 3367}, "with_anharmonicity_per_cm": 3340, "harmonic_with_D_per_cm": 2529, "normal_intensity_km_per_mol": {"r²SCAN+rVV10": 0.0, "rev-vdW-DF2": 0.1, "PBEsol": 2.7}, "bond_Å": {"r²SCAN+rVV10": 1.011, "rev-vdW-DF2": 1.021, "PBEsol": 1.023}, "force_constant_eV_per_Å2": 41.9, "hydrogen_bond": "2.24 Å from H to N"}, {"assignment": "N–H stretch of weakly hydrogen-bonded NH on two Si", "at": "N101 N104", "modes": 2, "harmonic_per_cm": {"r²SCAN+rVV10": 3394, "rev-vdW-DF2": 3260, "PBEsol": 3162}, "with_anharmonicity_per_cm": 3222, "harmonic_with_D_per_cm": 2479, "bond_Å": {"r²SCAN+rVV10": 1.021, "rev-vdW-DF2": 1.032, "PBEsol": 1.04}, "force_constant_eV_per_Å2": 38.1, "hydrogen_bond": "2.24 Å from H to N"}, {"assignment": "scissor of NH₂ on Si", "at": "N134", "modes": 1, "harmonic_per_cm": {"r²SCAN+rVV10": 1528, "rev-vdW-DF2": 1479, "PBEsol": 1442}, "harmonic_with_D_per_cm": 1146}, {"assignment": "bend of NH on two Si", "at": "N101 N104", "modes": 2, "harmonic_per_cm": {"r²SCAN+rVV10": 1210, "rev-vdW-DF2": 1185, "PBEsol": 1183}, "range_per_cm": [1206, 1220], "by_field_per_cm": {"normal": 1220, "in_plane": 1210}, "normal_intensity_km_per_mol": {"r²SCAN+rVV10": 20, "rev-vdW-DF2": 18, "PBEsol": 17}, "in_plane_intensity_km_per_mol": {"PBEsol": 400}}, {"assignment": "Si–N stretch of NH₂ on Si", "at": "N134", "share_percent": 79, "mixed_with": "motion of the slab's own bonds (16%)", "modes": 1, "harmonic_per_cm": {"r²SCAN+rVV10": 839, "rev-vdW-DF2": 815, "PBEsol": 821}, "harmonic_with_D_per_cm": 798, "bond_Å": {"r²SCAN+rVV10": 1.728, "rev-vdW-DF2": 1.741, "PBEsol": 1.732}, "force_constant_eV_per_Å2": 20.2}], "strongest_left_out_for_their_coupling": ["symmetric Si–N stretch of NH on two Si", "antisymmetric Si–N stretch of NH on two Si", "bend of NH on two Si", "rock of NH₂ on Si", "wag of NH₂ on Si", "torsion of NH₂ on Si"], "agreement": "rev-vdW-DF2's wavenumbers lie a mean 3.0% below r²SCAN+rVV10's, and it agrees on the order of 2 of 2 pairs of bands 20 to 200 cm⁻¹ apart. PBEsol's wavenumbers lie a mean 3.9% below r²SCAN+rVV10's, and it agrees on the order of 2 of 2 pairs of bands 20 to 200 cm⁻¹ apart.", "positions_Å": "Si86 1.54 9.81 11.77; N101 4.56 10.05 11.69; N104 2.17 6.52 11.69; H125 4.14 9.42 12.37; H128 2.93 6.48 12.37; N134 2.10 8.97 13.17; H137 2.03 9.51 14.03; H140 1.79 8.02 13.31"}, "after_the_step": {"moving_atoms": "Si₂N₃H₄Cl₂", "modes_given": "14 of 33", "bands": [{"assignment": "N–H stretch of weakly hydrogen-bonded NH on two Si", "at": "N101", "modes": 1, "harmonic_per_cm": {"r²SCAN+rVV10": 3477, "rev-vdW-DF2": 3360, "PBEsol": 3325}, "with_anharmonicity_per_cm": 3315, "harmonic_with_D_per_cm": 2539, "bond_Å": {"r²SCAN+rVV10": 1.016, "rev-vdW-DF2": 1.026, "PBEsol": 1.03}, "force_constant_eV_per_Å2": 39.9, "hydrogen_bond": "2.47 Å from H to N"}, {"assignment": "N–H stretch of hydrogen-bonded NH on two Si", "at": "N104", "modes": 1, "harmonic_per_cm": {"r²SCAN+rVV10": 3312, "rev-vdW-DF2": 3170, "PBEsol": 3078}, "with_anharmonicity_per_cm": 3127, "harmonic_with_D_per_cm": 2420, "bond_Å": {"r²SCAN+rVV10": 1.025, "rev-vdW-DF2": 1.037, "PBEsol": 1.045}, "force_constant_eV_per_Å2": 36.4, "hydrogen_bond": "2.14 Å from H to N"}, {"assignment": "N–H stretch of hydrogen-bonded NH on two Si", "at": "N134", "modes": 1, "harmonic_per_cm": {"r²SCAN+rVV10": 3219, "rev-vdW-DF2": 3089, "PBEsol": 2958}, "with_anharmonicity_per_cm": 3013, "harmonic_with_D_per_cm": 2354, "bond_Å": {"r²SCAN+rVV10": 1.029, "rev-vdW-DF2": 1.041, "PBEsol": 1.051}, "force_constant_eV_per_Å2": 34.4, "hydrogen_bond": "1.90 Å from H to N"}, {"assignment": "Si–H stretch of SiH on two Cl and N", "at": "Si160", "modes": 1, "harmonic_per_cm": {"r²SCAN+rVV10": 2272, "rev-vdW-DF2": 2200, "PBEsol": 2186}, "with_anharmonicity_per_cm": 2195, "harmonic_with_D_per_cm": 1635, "normal_intensity_km_per_mol": {"r²SCAN+rVV10": 0.5, "rev-vdW-DF2": 0.6, "PBEsol": 1.0}, "in_plane_intensity_km_per_mol": {"PBEsol": 120}, "bond_Å": {"r²SCAN+rVV10": 1.471, "rev-vdW-DF2": 1.483, "PBEsol": 1.488}, "force_constant_eV_per_Å2": 17.5}, {"assignment": "bend of NH on two Si", "at": "N101 N104 N134", "modes": 3, "harmonic_per_cm": {"r²SCAN+rVV10": 1202, "rev-vdW-DF2": 1173, "PBEsol": 1166}, "range_per_cm": [1180, 1236], "by_field_per_cm": {"normal": 1223, "in_plane": 1195}}, {"assignment": "antisymmetric Si–N stretch of NH on two Si", "at": "N134", "modes": 1, "harmonic_per_cm": {"r²SCAN+rVV10": 1003, "rev-vdW-DF2": 972, "PBEsol": 976}, "bond_Å": {"r²SCAN+rVV10": 1.688, "rev-vdW-DF2": 1.7, "PBEsol": 1.698}, "force_constant_eV_per_Å2": 23.9}, {"assignment": "bend of NH on two Si", "at": "N104 N134", "modes": 1, "harmonic_per_cm": {"r²SCAN+rVV10": 911, "rev-vdW-DF2": 919, "PBEsol": 957}, "harmonic_with_D_per_cm": 664}, {"assignment": "bend of SiH on two Cl and N", "at": "Si160", "share_percent": 73, "mixed_with": "bend of NH on two Si (18%)", "modes": 1, "harmonic_per_cm": {"r²SCAN+rVV10": 840, "rev-vdW-DF2": 811, "PBEsol": 804}}, {"assignment": "bend of SiH on two Cl and N", "at": "Si160", "share_percent": 48, "mixed_with": "symmetric Si–N stretch of NH on two Si (18%); skeletal bend at SiH on two Cl and N (15%)", "modes": 1, "harmonic_per_cm": {"r²SCAN+rVV10": 797, "rev-vdW-DF2": 771, "PBEsol": 783}}, {"assignment": "symmetric Si–N stretch of NH on two Si", "at": "N134", "share_percent": 45, "mixed_with": "motion of the slab's own bonds (16%); bend of SiH on two Cl and N (15%)", "coupling_percent": 4, "modes": 1, "harmonic_per_cm": {"r²SCAN+rVV10": 776, "rev-vdW-DF2": 750, "PBEsol": 747}, "normal_intensity_km_per_mol": {"r²SCAN+rVV10": 0.2, "rev-vdW-DF2": 0.4, "PBEsol": 2.8}, "bond_Å": {"r²SCAN+rVV10": 1.723, "rev-vdW-DF2": 1.735, "PBEsol": 1.731}, "force_constant_eV_per_Å2": 19.0}, {"assignment": "antisymmetric Si–Cl stretch of Cl on Si", "at": "Cl163", "share_percent": 69, "coupling_percent": 17, "modes": 1, "harmonic_per_cm": {"r²SCAN+rVV10": 547, "rev-vdW-DF2": 529, "PBEsol": 537}, "bond_Å": {"r²SCAN+rVV10": 2.057, "rev-vdW-DF2": 2.075, "PBEsol": 2.064}, "force_constant_eV_per_Å2": 13.6}, {"assignment": "symmetric Si–Cl stretch of Cl on Si", "at": "Cl164", "share_percent": 76, "mixed_with": "skeletal bend at SiH on two Cl and N (18%)", "coupling_percent": 9, "modes": 1, "harmonic_per_cm": {"r²SCAN+rVV10": 506, "rev-vdW-DF2": 486, "PBEsol": 492}, "harmonic_with_D_per_cm": 499, "bond_Å": {"r²SCAN+rVV10": 2.065, "rev-vdW-DF2": 2.082, "PBEsol": 2.074}, "force_constant_eV_per_Å2": 13.0}], "strongest_left_out_for_their_coupling": ["bend of NH on two Si", "antisymmetric Si–N stretch of NH on two Si", "symmetric Si–N stretch of NH on two Si", "skeletal bend at NH on two Si", "skeletal bend at SiH on two Cl and N"], "agreement": "rev-vdW-DF2's wavenumbers lie a mean 3.1% below r²SCAN+rVV10's, and it agrees on the order of 12 of 12 pairs of bands 20 to 200 cm⁻¹ apart. PBEsol's wavenumbers lie a mean 3.2% below r²SCAN+rVV10's, and it agrees on the order of 12 of 12 pairs of bands 20 to 200 cm⁻¹ apart."}, "difference_spectrum": {"about": "r²SCAN+rVV10's harmonic spectrum of the moving groups alone, after the step less before, for a field along the normal, with Gaussian lines 20 cm⁻¹ wide at half height. These are its largest peaks above 1070 cm⁻¹ that come from the bands given, each as the km/mol of one line of the same height. A band that only shifts makes a loss beside a gain, though one of the two can be too low or too weak to be listed. Gases aren't included. Nor are any groups that were held, whose intensities can change by as much or more, as an adsorbate screens or turns them.", "peaks": [{"per_cm": 3601, "mostly": "antisymmetric N–H stretch of weakly hydrogen-bonded NH₂ on Si"}, {"per_cm": 3477, "mostly": "N–H stretch of weakly hydrogen-bonded NH on two Si"}, {"per_cm": 3395, "mostly": "N–H stretch of weakly hydrogen-bonded NH on two Si"}, {"per_cm": 3312, "mostly": "N–H stretch of hydrogen-bonded NH on two Si"}, {"per_cm": 3219, "mostly": "N–H stretch of hydrogen-bonded NH on two Si"}, {"per_cm": 1528, "mostly": "scissor of NH₂ on Si"}, {"per_cm": 1236, "mostly": "bend of NH on two Si"}, {"per_cm": 1205, "mostly": "bend of NH on two Si"}], "held_groups": "By PBEsol's forces in fields of ±0.1 V/Å, and with each bond as a local mode, the held bonds' stretches' summed normal intensity goes from 214 to 201 km/mol for 23 N–H."}, "run_times": ["r²SCAN+rVV10 relaxation in VASP, after a rough warm-up in PBEsol, 2 runs (159 to 162 atoms): 837 to 848 s each on 32 vCPUs (AMD EPYC).", "r²SCAN+rVV10 force constants and dipole derivatives by finite differences in VASP, after a rough warm-up in PBEsol, 7 runs (159 to 162 atoms): 1,017 to 6,684 s each on 32 vCPUs (AMD EPYC, Intel Xeon).", "rev-vdW-DF2 relaxation in VASP, after a rough warm-up in PBEsol, 2 runs (159 to 162 atoms): 1,133 to 1,644 s each on 16 vCPUs (Intel Xeon).", "rev-vdW-DF2 force constants and dipole derivatives by finite differences in VASP, after a rough warm-up in PBEsol, 6 runs (159 to 162 atoms): 1,343 to 5,999 s each on 16 vCPUs (AMD EPYC).", "PBEsol relaxation in VASP, after a rough warm-up in PBEsol, 2 runs (159 to 162 atoms): 748 to 1,284 s each on 16 vCPUs (AMD EPYC).", "PBEsol force constants and dipole derivatives by finite differences in VASP, after a rough warm-up in PBEsol, 6 runs (159 to 162 atoms): 633 to 3,328 s each on 16 vCPUs (AMD EPYC).", "PBEsol Born charges by perturbation theory in VASP, after a rough warm-up in PBEsol, 2 runs (159 to 162 atoms): 4,001 to 4,471 s each on 16 vCPUs (AMD EPYC).", "PBEsol forces in two fields along the normal in VASP, after a rough warm-up in PBEsol, 2 runs (159 to 162 atoms): 367 to 940 s each on 16 vCPUs (AMD EPYC)."]}